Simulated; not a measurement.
{"formula": "LaTbNBr3", "space_group": "C2/m", "property": "effective masses", "method": {"name": "r²SCAN+rVV10 without spin–orbit coupling or phonons, as the bare bands' conductivity masses, averaged over each edge's carriers at 300 K", "program": "Our DFT code and BoltzTraP2 26.3.1", "known_error": "We have no test with 4f electrons in the core, and in our tests against HSE06 with spin–orbit coupling, r²SCAN's mean masses were 8% off for the electrons of 12 semiconductors and 13% off for the holes of nine, which were mostly too light."}, "notes": ["A carrier's mass is the harmonic mean over directions.", "The distance to the next band is the least at one k-point, among the states within 0.1 eV of the edge.", "Real 4f levels, which are left out, can lie within the gap, and then take the place of a band edge.", "Values are capped at 50 mₑ. A heavier mass is only rough, and the interpolation's noise can make it far too light.", "Coordinates of k are in the reciprocal axes of the conventional cell.", "The remaining notes are on the crystal's structure and ground state.", "Tb is calculated as trivalent, with its 4f electrons held in the core, so their moment and levels are left out. Its PAW file is pslibrary's, regenerated with an added f projector that was set by agreement with VASP.", "The gap in r²SCAN+rVV10 is usually too narrow, but the 4f levels that are left out, above all Pr's and Tb's, can really lie inside a wide gap, and make the real one narrower still."], "structure": {"cell": {"a": 16.838, "b": 4.01, "c": 11.191, "beta": 119.42}, "sites": [["La", "4i", 0.1331, 0, 0.2875], ["Tb", "4i", 0.4171, 0, 0.043], ["N", "4i", 0.43, 0, 0.8513], ["Br", "4i", 0.0589, 0, 0.7525], ["Br", "4i", 0.2232, 0, 0.1104], ["Br", "4i", 0.3432, 0, 0.4829]], "relaxed_in": "r²SCAN+rVV10", "starting_structure": "a calculated one from the Open Quantum Materials Database"}, "values": {"electron_mass_mₑ": 1.6, "electron_masses_by_direction_mₑ": {"along b": 1.1, "at 9° from a": 1.4, "at 9° from the normal to the ab plane": 4.9}, "electron_mass_within_layers_mₑ": 1.7, "electron_density_of_states_mass_mₑ": 1.6, "effective_density_of_conduction_states_at_300_K_per_cm3": 5.1e+19, "conduction_bottom_at": "zone-boundary point k = (1, 0, 0)", "distance_to_the_next_conduction_band_eV": 1.24, "hole_mass_mₑ": 2.4, "hole_masses_by_direction_mₑ": {"along b": 0.79, "along c": "over 50", "normal to the bc plane": "over 50"}, "hole_mass_within_layers_mₑ": 1.6, "hole_density_of_states_mass_mₑ": 6.3, "effective_density_of_valence_states_at_300_K_per_cm3": 3.9e+20, "valence_top_at": "zone-boundary point k = (0.5, 0.5, 0)", "distance_to_the_next_valence_band_eV": 0.32}, "ground_state": {"method": "r²SCAN+rVV10", "program": "our DFT code", "energy_above_hull_meV_per_atom": 32, "magnetic_order_without_4f_moments": "none"}, "notes_on_the_results": {"notes": ["Holes, whose edge lies at the zone-boundary point k = (0.5, 0.5, 0): 0.79 mₑ along b, 94 along c and 2100 normal to the bc plane, with a harmonic mean of 2.35. Within the layers the mass runs from 0.79 mₑ along b to 200 at 17° from the normal to the ab plane, with a harmonic mean of 1.58, or 1.56 with the heavier counted as 50. Their density-of-states mass, with all bands and valleys, is 6.25 mₑ. At the edge's own wavevector, the next band lies 0.44 eV lower. Among the states within 0.1 eV of the edge, that vertical distance falls to about 0.32 eV."]}, "run_times": {"this_property": ["Our DFT code, r²SCAN+rVV10 single point with band energies, 5 runs (12 atoms, 36 k-points): from 8 s (bands at 58 k-points) to 30 s (bands at 320 k-points) on 16 vCPUs (Intel Xeon), summing to 96 s.", "Our DFT code, r²SCAN+rVV10 single point with band energies (12 atoms, 36 k-points, bands at 1 k-point): 24 s on 4 vCPUs (Intel Xeon).", "BoltzTraP2, band interpolation and Boltzmann transport (12 atoms, 3 bands, 574 irreducible k-points): 4 s on 4 vCPUs (AMD EPYC).", "Together these used 27 vCPU-minutes."]}}